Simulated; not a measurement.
{"formula": "Sc2Ga2Al3", "space_group": "C2/m", "property": "Bader charges", "method": {"name": "r²SCAN, with Bader's analysis of the density", "program": "our DFT code", "known_error": "In our tests on over 100 crystals, our DFT code's and VASP's mean charges of an element differed by 0.01 e in the median, and by about 0.3 e at most, in perchlorates, where our DFT code's match a calculation with all the electrons."}, "notes": ["Sites are numbered by element in the order of the structure's list, and are given only where an element's atoms differ by 0.05 e or more.", "A Bader charge is not an oxidation state: in a salt it's usually smaller, and in an alloy it also counts how the atoms share the space.", "Our own script averages the atoms' charges, and gives any maximum of the density on a bond between two like atoms of a non-metal or metalloid to those atoms.", "Electrons between the atoms, as in an electride, count as an atom's unless the density has a maximum there."], "values": {"mean_charges_e": {"Sc": 1.44, "Ga": -1.73, "Al": 0.19}, "charges_of_unlike_sites_e": {"Al1": 0.08, "Al2": 0.25}, "mean_basin_volumes_Å3": {"Sc": 12.1, "Ga": 24.9, "Al": 16.9}}, "structure": {"cell": {"a": 9.85, "b": 4.015, "c": 6.371, "beta": 98.23}, "sites": [["Sc", "4i", 0.3851, 0, 0.6765], ["Ga", "4i", 0.0988, 0, 0.6384], ["Al", "2a", 0, 0, 0], ["Al", "4i", 0.3029, 0, 0.137]], "relaxed_in": "r²SCAN", "starting_structure": "a calculated one from the Alexandria database"}, "ground_state": {"method": "r²SCAN", "program": "our DFT code", "energy_above_hull_meV_per_atom": 52, "magnetic_order": "none"}, "run_times": {"this_property": ["Our DFT code, r²SCAN single point with Bader charges (7 atoms, 768 k-points): 10 s on 16 vCPUs (AMD EPYC)."]}}